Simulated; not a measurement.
{"formula": "LaY7O12", "space_group": "C2/c", "property": "point defect", "of": {"defect": "La vacancy"}, "method": {"name": "r²SCAN supercell at one k-point, searched from several starting structures in PBEsol, corrected for its size, and set against HSE06's band edges", "program": "VASP 6.6.1, with our DFT code for the band edges and the permittivity, and pydefect 0.10.1 for the correction", "known_error": "This sort of defect wasn't checked systematically, but donors' levels deeper than 0.1 eV were 0.4 eV from measured ones on average, and anion vacancies' 0.6 eV; formation energies were 0.5 eV off for Schottky and Frenkel pairs, nearly all in halides, and a like calculation of neutral oxygen vacancies was 0.8 eV off."}, "notes": ["Charges from +3 to −3 were calculated, in a supercell of 80 atoms whose images lie 10.7 Å apart. There, at one mean-value k-point, away from Γ, VASP relaxed 55 defect structures with PBEsol, and then, with r²SCAN, the best at each charge that the defect held. A relaxation stops, often at its first step in the second functional, once it is predicted to gain under 4 meV more in the first or 8 meV in the second, and that gain is counted. One that runs out of steps may have up to 50 meV left. The size correction (after Kumagai and Oba) uses a static permittivity of 13.7 to 13.8 by axis.", "Only the nearest neighbours are listed, so longer bonds may be left out.", "The remaining notes are on the crystal's structure and ground state.", "The gap in r²SCAN is typically 20 to 30% too narrow, by our tests."], "caution": "Some of these results are doubtful; see the notes after them.", "structure": {"cell": {"a": 15.083, "b": 10.706, "c": 10.697, "beta": 134.75}, "sites": [["La", "4a", 0, 0, 0], ["Y", "4b", 0, 0.5, 0], ["Y", "4e", 0, 0.2235, 0.25], ["Y", "4e", 0, 0.7151, 0.25], ["Y", "8f", 0.2194, 0.2513, 0.721], ["Y", "8f", 0.2463, 0.4982, 0.5269], ["O", "8f", 0.0967, 0.3718, 0.4577], ["O", "8f", 0.1067, 0.1333, 0.7555], ["O", "8f", 0.1278, 0.3584, 0.0296], ["O", "8f", 0.1333, 0.1453, 0.2381], ["O", "8f", 0.1407, 0.404, 0.7699], ["O", "8f", 0.1463, 0.107, 0.5146]], "relaxed_in": "r²SCAN", "starting_structure": "an ordered model of a disordered alloy, made by putting other elements into a structure from the Materials Project or the Crystallography Open Database and relaxing it with the learned potential PET-OMat"}, "values": {"stable_charges": null, "transition_levels": null, "formation_energy_with_fermi_level_at_valence_band_top_eV": null, "formation_energy_with_fermi_level_in_mid_gap_eV": null}, "ground_state": {"method": "r²SCAN", "program": "our DFT code", "energy_above_hull_meV_per_atom": 13, "magnetic_order": "none"}, "notes_on_the_results": {"notes": ["The band edges are HSE06's, by our DFT code, 5.6 eV apart. Aligned by the mean electrostatic potential, HSE06's valence-band top lies 0.72 eV below r²SCAN's, and its conduction-band bottom 0.23 eV above r²SCAN's, whose gap is 4.61 eV with the supercell's settings. Unless it is said below, a deep level stays put while those edges move, so its depth changes by that edge's shift.", "The defect's levels aren't settled, since at a charge of −1 a run didn't finish or didn't settle.", "The study goes on without counting those runs of the defect, so none of the numbers below is settled. As the Fermi level rises through the gap, the defect's charge goes from +3 to +2, then +1, then 0, then −2, then −3. (+3/+2) lies 0.04 eV above the valence-band top and 5.53 eV below the conduction-band bottom. (+2/+1) lies 0.82 eV above the valence-band top and 4.75 eV below the conduction-band bottom. (+1/0) lies 1.04 eV above the valence-band top and 4.53 eV below the conduction-band bottom. (0/−2) isn't settled: it comes out 1.19 eV above the valence-band top and 4.38 eV below the conduction-band bottom, but would move towards the trapped hole's level by as much as that one is too deep, divided by its change of charge. The crossing (0/−3) doesn't depend on that, and lies 1.45 eV above the valence-band top. (−2/−3) lies 1.96 eV above the valence-band top and 3.61 eV below the conduction-band bottom: its hole traps itself on a single O (one with 3 Y neighbours). That comes from the closed shell's own orbital, counted from the band edge, which avoids the self-interaction that spreads such a carrier. This level moves with that edge, so HSE06's shift is no part of its depth.", "At a charge of −3, its 6 nearest O (at first 2.39 to 2.43 Å away) move about 0.2 Å outwards. At a charge of 0, with one unpaired electron and 83% of the atoms' spin on two O, one O atom nearby moves 1.7 Å towards the site, and then has 1 O at 1.37 Å. At a charge of +1, one O atom nearby moves 2.2 Å, into the empty site, and then has 2 O at 1.47 to 1.50 Å. At a charge of +2, with one unpaired electron and 69% of the atoms' spin on two O, one O atom nearby moves 2.6 Å, into the empty site, and then has 2 O at 1.44 Å. At a charge of +3, one O atom nearby moves 1.7 Å towards the site, and then has 2 O at 1.48 Å, while one other O atom moves 1.2 Å towards the site, and 5 atoms have between them formed 3 O–O bonds of 1.48 to 1.52 Å. At a charge of −2 the defect has the trapped hole. 75% of its orbital is on one O, with 6% on another O nearby. The first O's 3 bonds to Y, of 2.14 to 2.27 Å, lengthen by 0.14 Å.", "Formation energy, not settled: 2.24 eV with the Fermi level in mid-gap (4.35 eV at the valence-band top and −6.11 eV at the conduction-band bottom), under the conditions of growth that favour the defect most, with a chemical potential, counted from the element at 0 K, of −7.56 eV for La, in equilibrium with O₂ gas at 1000 K and 1 bar and solid La₂O₃ from the Materials Project. Under the conditions that favour it least, it costs 7.56 eV more. Where the energy is below zero, the defect would form until it had moved the Fermi level. These energies put the crystal 13 meV per atom above its competing phases of other formulas, which is within the functional's error, so it is taken as level with them, which narrows the chemical potentials' range or fixes them.", "At a charge of −2 the defect can capture an electron from the conduction-band bottom, which frees 3.61 eV. Its luminescence isn't settled, since its levels aren't, so these numbers are only for information. The atoms then move, by 2.5 amu^½ Å in mass-weighted distance, and give 1.18 eV to phonons, so the emission peaks at 2.43 eV. Of that relaxation, 0.34 eV is the correction for the cell's size, mostly for the ions' polarisation beyond it. The motion and its forces are only those within the cell. By the forces that set off that motion, the phonons' mean energy is 48 meV, and so the Huang–Rhys factor is 25. That makes the band 0.56 eV wide at half its height in the cold, and 0.65 eV at 300 K. The two states' parabolas cross 1.3 eV up, which is the classical barrier to capture without light. Any error in HSE06's gap passes into these energies.", "At a charge of +3 and −1 at least one starting structure didn't settle, or rearranged the whole cell, and is left out. At a charge of −1 or above, the vacancy's holes can bond the anions around it in many ways. So further starting structures brought those anions together, or moved one towards the empty site. The most promising new structures, if any, were also relaxed in r²SCAN, and count where it finds them clearly lower. A still lower one isn't ruled out. Much of the conduction-band bottom lies on La, whose 4f levels r²SCAN misplaces, so the defect's levels are less sure than usual. That near the valence-band top, and at so high a charge, (+3/+2) may not lie in the gap at all, given the error of the correction for the cell's size."]}, "run_times": {"this_property": ["Our DFT code, r²SCAN single point (40 atoms, 24 k-points): 9 s on 16 vCPUs (AMD EPYC).", "Our DFT code, HSE06 single point with band energies (40 atoms, 2×2×2 k-mesh, bands at 3 k-points): 4.6 min on 16 vCPUs (AMD EPYC).", "Our DFT code, r²SCAN single point with band energies (40 atoms, 32 k-points, bands at 4 k-points): 17 s on 16 vCPUs (AMD EPYC).", "Our DFT code, r²SCAN DFPT Γ-point phonons, permittivity and Born charges with their ground state (40 atoms, 24 k-points, further k-points of its own for the field's response): 3.0 min on 16 vCPUs (AMD EPYC).", "pydefect, finite-size charge corrections, 66 runs: 2 to 6 s each on 4 vCPUs, summing to 3.1 min.", "Its runs, timed or not, include those on the perfect crystal, and any on an element, but not those behind its hull of competing phases."]}}